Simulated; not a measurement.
{"formula": "Ag3Sn2Si3P6", "space_group": "I-43m", "property": "barrier to an ion's migration", "of": {"ion": "Ag", "charge": 1, "mechanism": "vacancy", "path": "the easiest"}, "method": {"name": "r²SCAN in a supercell, on paths from nudged elastic bands in the learned potential PET-MAD", "program": "The DFT code, with UPET 0.3.1 and ASE 3.30 for the paths", "known_error": "For vacancies of singly charged cations in eleven crystals in our tests, plain r²SCAN missed measured barriers by 0.1 eV on average, and at worst by 0.3 eV."}, "notes": ["The values leave out spin–orbit coupling."], "caution": "The crystal's structure or ground state is in some doubt; see the notes after the results.", "values": {"barrier_eV": null}, "structure": {"cell": {"a": 10.407}, "sites": [["Ag", "12e", 0.1966, 0, 0], ["Sn", "8c", 0.2053, 0.2053, 0.2053], ["Si", "12d", 0.25, 0.5, 0], ["P", "24g", 0.1257, 0.1257, 0.6266]], "relaxed_in": "r²SCAN", "starting_structure": "a measured one from the Crystallography Open Database"}, "ground_state": {"method": "r²SCAN", "program": "dft", "energy_above_hull_meV_per_atom": 0, "magnetic_order": "none"}, "notes_on_the_results": {"notes": ["No barrier is given, since with the charge of Ag as a simple ion, the saddle's supercell has no gap left, so either that isn't its charge or the supercell is too small.", "The search ran in the learned potential PET-MAD, in a supercell of 56 atoms that repeats every 10.4 Å, with the crystal's lattice held. The vacancy is made by removing Ag⁺, against a uniform background charge.", "Energies are counted from the vacancy's lowest form, and the potential's values, with the same correction for the cell's size, are in brackets. Those values and all of the potential's other figures below come from structures that the potential relaxed and DFT didn't. The hops calculated in r²SCAN are one of 6.31 Å along ⟨100⟩, with its saddle at 3.20 eV (2.83); one of 6.86 Å, at 3.33 eV (2.91).", "The potential's own energies, on structures that it relaxed and DFT didn't, give 2.83 eV. Taken as they stand, DFT's give a path in all three directions at 3.20 eV, which includes −0.16 eV for the cell's size, from structures that the potential relaxed and DFT didn't. That figure fails a check, so it may be far off, and doesn't count as a value. The path also needs 1 other kind of hop, with a lower saddle, which only the potential calculated.", "In the supercell the potential has 2.99 eV for the saddle that limits its own easiest path, and on the same structures, with no atom moved, a second potential, PET-OMat, has 3.00 eV.", "The remaining notes are on the crystal's structure and ground state.", "In r²SCAN, a gap as narrow as this crystal's is often half the real one, or less."]}, "run_times": {"this_property": ["The learned potential PET-MAD, relaxations and nudged elastic bands for a vacancy's hops, then single points of the smaller cell in PET-OMat (55 atoms, at least 5 paths, minima and saddles relaxed again with 223 atoms): 41 min on 16 vCPUs (AMD EPYC).", "The learned potential PET-MAD, finite-difference Hessian to precondition DFT's steps, 3 runs (55 atoms): 27 to 39 s each on 4 vCPUs, summing to 96 s.", "r²SCAN single point, 7 runs (55 atoms, 4 k-points, charged cell): 15 to 31 s each on 4 vCPUs (AMD EPYC), summing to 2.6 min.", "Together these used 11 vCPU-hours."]}}